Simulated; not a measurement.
{"formula": "Eu2Co4GeSi3", "space_group": "P4mm", "property": "band gap", "method": {"name": "HSE06, without phonons or spin–orbit coupling", "program": "dft", "known_error": "In our tests HSE06 closed several narrow gaps, of up to 0.3 eV, and an optical one of 0.75 eV. A zero can also be false where the real crystal has a lower symmetry."}, "notes": ["The remaining notes are on the crystal's structure and ground state.", "r²SCAN puts Eu's filled 4f levels too high, which narrows the gap of a compound of divalent Eu or closes it, and its volume can be 5% too small. It also binds trivalent Eu too weakly, by about 0.6 eV for each Eu atom beyond its usual error, in our test against measurement. r²SCAN puts the magnetic metals Cr, Fe and Co too low in energy beside many of their compounds, so one that has been made can seem unstable, most of all where that element is among its competing phases.", "r²SCAN can choose the wrong magnetic order in a metal."], "caution": "The crystal's structure or ground state is in some doubt; see the notes after the results.", "structure": {"cell": {"a": 3.907, "c": 10.19}, "sites": [["Eu", "1a", 0, 0, 0], ["Eu", "1b", 0.5, 0.5, 0.4965], ["Co", "2c", 0.5, 0, 0.2469], ["Co", "2c", 0.5, 0, 0.7553], ["Ge", "1a", 0, 0, 0.6319], ["Si", "1a", 0, 0, 0.3567], ["Si", "1b", 0.5, 0.5, 0.1347], ["Si", "1b", 0.5, 0.5, 0.8651]], "relaxed_in": "r²SCAN", "starting_structure": "a calculated one from the Materials Project"}, "values": {"band_gap_eV": 0.0}, "ground_state": {"method": "r²SCAN", "program": "dft", "energy_above_hull_meV_per_atom": 7, "band_gap_eV": 0.0, "magnetic_order": "ferrimagnetic", "kind_of_order_is_decided_in_this_method": false}, "notes_on_the_results": {"notes": ["Neither spin has a gap at the Fermi level in HSE06.", "The remaining notes are on the crystal's structure and ground state.", "The magnetic order is undecided, since the lowest states are too close to rank with confidence. Its opposed Eu moments are equal, as in an antiferromagnet, and it counts as ferrimagnetic only because no symmetry relates their sites."]}, "run_times": {"this_property": ["HSE06 single point with band energies, 2 runs (10 atoms, 147 k-points, bands at 6 k-points, spin-polarised): 66 to 69 s each on 16 vCPUs (AMD EPYC).", "PBEsol+U single point, 2 runs (10 atoms, 16 k-points, spin-polarised): 5 s each on 4 vCPUs (AMD EPYC).", "PBEsol+U search for the lowest filling of the orbitals (10 atoms, 16 k-points, spin-polarised, light settings): 14 s on 4 vCPUs (AMD EPYC).", "Together these used 38 vCPU-minutes."]}}